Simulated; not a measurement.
{"formula": "Li2Sr3Tl", "space_group": "P-3m1", "property": "orbital make-up of the electronic states", "method": {"name": "r²SCAN, with Löwdin's projections of the states", "program": "our DFT code", "known_error": "In our tests on 61 crystals, our DFT code and VASP agreed within 0.05 eV on a centre and 1 point on a share nine times in ten, but another choice of orbitals often changes a share by 10 to 60% of itself, and typically moves a centre by 0.1 eV, or by 0.3 for an early metal's d and 0.7 for a metal's p."}, "notes": ["Our DFT code projects the states on free atoms' orbitals, made orthogonal by Löwdin's method, and our own script averages over energy, so counts and shares are approximate.", "A shell's centre is the mean energy of the middle 80% of its filled states, over all its element's atoms, and its marks are the means around their 10% and 90% points. Its count includes its share of the bonds, so a formally empty shell has one too.", "Energies are from the Fermi level, and states are counted down to −17 eV. A shell may have gaps between its marks, so its centre is a mean and needn't be a level. Weight in a distant band can pull a mark far out, and the centre too.", "Densities of states are of both spins, and are converged to about 5%, except beside narrow peaks and in dips. Those at the Fermi level are averaged over about 0.1 eV, so beside a steep edge they take in its tail.", "The rest of the states lies in shells that aren't named, such as most elements' outer s, or in no orbital, as between the atoms. Most metals' empty p shells aren't projected on, so their neighbours' counts and shares take in part of that weight.", "The empty d shell of Sr is projected on for the shares, and not for the counts.", "The d shell of Sr is wide enough to take in part of the neighbours' states, so its weight at the Fermi level can be too high.", "These states are calculated without spin–orbit coupling, which would split Tl 6p."], "values": {"filled_shells": {"Tl 6s": {"electrons_per_atom": 1.7, "centre_eV": -6.36, "lower_mark_eV": -6.6, "upper_mark_eV": -4.6}, "Tl 6p": {"electrons_per_atom": 3.6, "centre_eV": -0.93, "lower_mark_eV": -2.1, "upper_mark_eV": -0.2}}, "states_at_the_fermi_level_per_eV_per_atom": 0.72, "mean_states_per_eV_per_atom_in_ranges_from_the_fermi_level": {"−1.5 to 0 eV": 0.66, "−0.3 to 0 eV": 0.66, "0 to 0.3 eV": 0.73, "0 to 1.5 eV": 0.68}, "shares_at_the_fermi_level_percent": {"Sr 4d": 54, "Tl 6p": 21, "the rest": 24}, "states_at_the_fermi_level_per_eV_per_atom_of_its_element": {"Sr 4d": 0.78, "Tl 6s": 0.02, "Tl 6p": 0.92}}, "structure": {"cell": {"a": 5.848, "c": 14.401}, "sites": [["Li", "1a", 0, 0, 0], ["Li", "1b", 0, 0, 0.5], ["Li", "2d", "1/3", "2/3", 0.1703], ["Sr", "2c", 0, 0, 0.2598], ["Sr", "2d", "1/3", "2/3", 0.4184], ["Sr", "2d", "1/3", "2/3", 0.9077], ["Tl", "2d", "1/3", "2/3", 0.6646]], "relaxed_in": "r²SCAN", "starting_structure": "a calculated one from the Alexandria database"}, "ground_state": {"method": "r²SCAN", "program": "our DFT code", "energy_above_hull_meV_per_atom": 21, "magnetic_order": "none"}, "notes_on_the_results": {"notes": ["Within 1.5 eV of the Fermi level the density of states, per eV and atom and averaged over about 0.1 eV, is highest (1.03) at −0.45 eV. It stays above half of that from −1.08 to +0.33 eV. Within 1.5 eV of the Fermi level it is lowest (0.26) at the lower end of that range."]}, "run_times": {"this_property": ["Our DFT code, r²SCAN single point with density of states, 2 runs (12 atoms, 147 k-points, 845-point k-mesh for the density of states): 36 to 45 s each on 16 vCPUs (Intel Xeon).", "Of these, the runs added for the analysis of the shells (methods run: r²SCAN) used 9.6 vCPU-minutes.", "Of these, the runs added for the analysis of the Fermi level (methods run: r²SCAN) used 12 vCPU-minutes.", "A calculation may also rest on runs that weren't added for it."]}}